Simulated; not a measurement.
{"formula": "TlAgCeF6", "space_group": "P-31c", "property": "relaxed structure and formation energy", "method": {"name": "r²SCAN", "program": "our DFT code", "known_error": "On oxides and halides in our tests, it missed measured formation enthalpies by 0.07 eV per atom and volumes by 1% on average. Its competing phases and elements may have used any of our builds. Put on one zero, their energies agreed within 0.13 meV per atom in nine of ten, but about one magnetic run in fifty ended in another state."}, "notes": ["The values with spin–orbit coupling rest on a further run, with no atom moved. All the others leave it out. In our tests on six compounds, our DFT code and VASP differed by 0.01 eV per atom on average in the coupling's effect on the formation energy.", "The hull is built from a list of measured and predicted phases of these elements, in the same method. Most of those were relaxed by a learned potential and then loosely by DFT, which in a few left the potential's cell as it was.", "In our tests the cohesive energies of 22 transition metals missed by 0.4 eV per atom on average, and a compound carries its elements' errors in proportion.", "Without spin–orbit coupling, which lowers free atoms of Tl, Pb, Bi and Po, the cohesive energy is too high.", "The formation energy is relative to hcp Tl, fcc Ag, fcc Ce and F₂ molecules.", "Our list of phases has no other structure of this formula, so none was compared.", "r²SCAN puts Cu's and Ag's filled d levels too high, so such a compound's gap is typically 1 to 2 eV too narrow, and can close.", "With spin–orbit coupling a gap in r²SCAN is usually too narrow, so it needn't be nearer the real one than the gap without."], "values": {"formation_energy_eV_per_atom": -2.854, "energy_above_hull_meV_per_atom": 91, "cohesive_energy_eV_per_atom": 4.43, "band_gap_eV": 1.1, "gap_is_direct": true, "least_direct_gap_eV": 1.1, "density_g_per_cm3": 5.04, "volume_Å3_per_atom": 20.71, "magnetic_order": "none", "formation_energy_with_spin_orbit_eV_per_atom": -2.832, "band_gap_with_spin_orbit_eV": 0.98, "least_direct_gap_with_spin_orbit_eV": 0.98, "dimensions_of_bonding": 3, "is_polar": false, "nearest_neighbours_Å": {"Ce–F": 2.17, "Ag–F": 2.46, "Tl–F": 2.78}, "neighbours": {"Tl": "6 F at 2.78 Å [TlF₆ octahedron]", "Ag": "6 F at 2.46 Å [AgF₆ octahedron, angles 72 to 99°]", "Ce": "6 F at 2.17 Å [CeF₆ octahedron, angles 84 to 93°]", "F": "1 Ce at 2.17 Å, 1 Ag at 2.46 Å and 1 Tl at 2.78 Å"}, "shortest_distances_of_other_pairs_Å": {"Ag–Ce": 3.6}, "lowest_mixture_of_other_formulas": [{"formula": "TlCeF5", "space_group": "P2_1/c", "share_of_atoms": 0.719, "formation_energy_eV_per_atom": -3.451, "structure_is_from": "the Materials Project"}, {"formula": "Ag5F4", "space_group": "C2/m", "share_of_atoms": 0.152, "formation_energy_eV_per_atom": -1.064, "structure_is_from": "our own calculations"}, {"formula": "TlAg2F5", "space_group": "Pnma", "share_of_atoms": 0.068, "formation_energy_eV_per_atom": -1.617, "structure_is_from": "Alexandria"}, {"formula": "Ce6Ag7F31", "space_group": "R-3", "share_of_atoms": 0.062, "formation_energy_eV_per_atom": -3.12, "structure_is_by_analogy": true}], "energy_above_that_mixture_meV_per_atom": 91}, "structure": {"cell": {"a": 6.24, "c": 11.058}, "sites": [["Tl", "2b", 0, 0, 0], ["Ag", "2c", "1/3", "2/3", 0.25], ["Ce", "2d", "2/3", "1/3", 0.25], ["F", "12i", 0.0342, 0.3822, 0.6428]], "relaxed_in": "r²SCAN", "before_relaxation": {"source": "a calculated one from the Alexandria database", "space_group": "P-31c", "cell": {"a": 6.387, "c": 10.842}, "sites": [["Tl", "2b", 0, 0, 0], ["Ag", "2c", "1/3", "2/3", 0.25], ["Ce", "2d", "2/3", "1/3", 0.25], ["F", "12i", 0.0379, 0.3855, 0.6413]]}}, "notes_on_the_results": {"notes": ["DFT reaches this structure both by itself and after a learned potential has taken the relaxation's first steps. No distortion of lower symmetry was looked for, except any that an order of spins or orbitals brings, so the crystal may be unstable against one.", "Through its 6 F, Tl shares corners with 6 Ag and 6 Ce. Through its 6 F, Ag shares edges with 3 Ce, and corners with 6 Tl. Through its 6 F, Ce shares edges with 3 Ag, and corners with 6 Tl.", "No moments survive from a start with parallel spins.", "The band gap is direct, at a point near k = (0.67, −0.33, 0.25). The conduction bands are as low at Γ, to within 0.01 eV. Here k is in the reciprocal axes of the conventional cell."]}, "run_times": {"relaxation_and_ground_state": ["The learned potential PET-MAD, first guess at the structure, which DFT may not use (18 atoms): 15 s on 4 vCPUs (AMD EPYC).", "Our DFT code, r²SCAN single point, 3 runs (18 atoms): from 18 s (32 k-points) to 33 s (24 k-points, spin-polarised) on 4 vCPUs (Intel Xeon), summing to 84 s.", "Our DFT code, r²SCAN relaxation, 4 runs (18 atoms): from 22 s (32 k-points, 2 steps) to 52 s (32 k-points, 8 steps) on 4 vCPUs (Intel Xeon), summing to 2.2 min.", "Our DFT code, r²SCAN relaxation (18 atoms, 144 k-points, 2 steps): 13 s on 16 vCPUs (Intel Xeon).", "Our DFT code, r²SCAN single point with band energies (18 atoms, 32 k-points, bands at 39 k-points): 13 s on 16 vCPUs (Intel Xeon).", "Our DFT code, r²SCAN single point with band energies (18 atoms, 32 k-points, bands at 24 k-points): 34 s on 4 vCPUs (Intel Xeon).", "Our DFT code, r²SCAN+SOC single point with band energies, 2 runs (18 atoms, 32 k-points): 16 s (with a search for the band edges over many further k-points) and 24 s (bands at 9 k-points) on 16 vCPUs (Intel Xeon).", "Together these used 35 vCPU-minutes."]}}